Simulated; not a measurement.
{"property": "energy of a planar fault", "host": "AlN", "host_structure": "wurtzite", "fault": "inversion domain boundary of Holt's type on (1 0 -1 0)", "series": ["The inversion domain boundary of Holt's type on (1 0 -1 0) in wurtzite crystals", "Planar faults in wurtzite AlN"], "definition": "The energy is the excess over the perfect crystal, for each unit of the fault's area. The two elements change places across the boundary, so that as built like atoms bond, as many of each. As it relaxed, its two sides moved 0.6 Å sideways from the ideal structure's.", "method": "r²SCAN, with plane waves and PAW, in a periodic cell of 88 atoms with no vacuum, and two boundaries in its 60 Å. The learned potential PET-MAD relaxed 4 shaken starts, and 4 in cells doubled in the plane. r²SCAN relaxed the ideal structure, the potential's lowest and a shake of the best, with the atoms and the cell's third vector free. No atom was added or removed. The plane waves faded out smoothly about a cutoff of 510 eV, with Gaussian smearing of 0.01 eV, and energies are taken to zero width. It was relaxed on 9×6×1 k-points, and its energy is on 15×9×1. The DFT code's search for lower electronic states ran on each final structure, and included magnetic ones. HSE06, PBEsol and LDA repeated it as single points on r²SCAN's structures, at 480, 480 and 480 eV. The structures were scaled by 1.002 for PBEsol and 0.994 for LDA, which brings the pure host to that functional's own volume. HSE06 took the coarser mesh, and its energies add r²SCAN's change from that to the finer one. TASK gave band edges alone. There is no spin–orbit coupling, and no vibration or temperature. Neighbours are listed out to 2.30 Å, or to 1.22 times the nearest one's distance if that is more.", "known_errors": "Boundaries of this sort haven't been checked against measurements. Cells half as long again moved 14 faults' energies by 1.2 mJ/m² (0.5%) on average, and at most by 9 (2.5%). A search with about three times the starts changed none of 19 boundaries drawn at random.", "fault_energy_mJ_per_m2": {"r2SCAN": 6378, "HSE06": 6154, "PBEsol": 5707, "LDA": 5927}, "agreement": "The methods agree on the sign. They span 671, or 11% of their mean size.", "band_edges": {"about": "These are one-electron levels of the repeated cell, with no exciton. Each shift is from the perfect crystal's edge, aligned by the atoms' potentials midway between faults, and a narrowing over the gap means that the bands overlap. r²SCAN looked for the edges at the crystal's valleys and along lines of the plane's zone, and the other functionals took its best k-points, which are in the cell's first two reciprocal vectors. A share is a level's within 4 Å of a fault's middle, where 27% of the atoms lie. A level that the fault binds weakly or repels depends on the faults' spacing. A shift away from the gap comes from the repetition, and a lone fault has none. Against 12 measured falls of an exciton's energy at stacking faults, HSE06's narrowing had a median error of 23% (0.03 eV). It was within 15% for six of seven faults in 4H-SiC and 78% too large for the (4,1) fault, and 31 to 52% too small in GaN, ZnO and GaAs. Other boundaries' levels weren't checked. Cells half as long again moved five narrowings by 0.02 eV (14%) on average, and more than doubled 3C-SiC's, which is polar.", "HSE06": {"perfect_gap_eV": 5.596, "narrowing_eV": 3.533, "last_filled_level": {"shift_eV": 2.872, "share_near_a_fault": 0.98, "k_in_the_plane": [0.5, 0.5]}, "first_empty_level": {"shift_eV": -0.661, "share_near_a_fault": 0.77, "k_in_the_plane": [0.0, 0.0]}}, "r2SCAN": {"perfect_gap_eV": 4.906, "narrowing_eV": 3.484, "last_filled_level": {"shift_eV": 2.679, "share_near_a_fault": 0.98, "k_in_the_plane": [0.5, 0.5]}, "first_empty_level": {"shift_eV": -0.805, "share_near_a_fault": 0.82, "k_in_the_plane": [0.0, 0.0]}}, "TASK": {"perfect_gap_eV": 5.904, "narrowing_eV": 4.07, "last_filled_level": {"shift_eV": 2.979, "share_near_a_fault": 0.98, "k_in_the_plane": [0.5, 0.5]}, "first_empty_level": {"shift_eV": -1.091, "share_near_a_fault": 0.88, "k_in_the_plane": [0.0, 0.0]}}, "agreement_on_the_narrowing": "The methods agree on the sign. They span 0.586, or 16% of their mean size."}, "at_the_fault_r2SCAN": {"energy_for_each_cell_of_the_plane_meV": 6158.3, "area_of_that_cell_ang2": 15.47, "on_the_coarser_mesh_mJ_per_m2": 6378, "expansion_along_the_normal_ang": 0.203, "nearest_inequivalent_atoms": [{"element": "N", "height_ang": -4.63, "neighbours_ang": "1 Al at 1.867, 2 Al at 1.881, 1 Al at 1.897"}, {"element": "Al", "height_ang": -4.53, "neighbours_ang": "1 N at 1.897, 1 N at 1.907, 2 N at 1.912"}, {"element": "Al", "height_ang": -3.75, "neighbours_ang": "1 N at 1.830, 2 N at 1.881, 1 N at 1.904"}, {"element": "N", "height_ang": -3.59, "neighbours_ang": "1 Al at 1.904, 2 Al at 1.912, 1 Al at 1.935"}, {"element": "N", "height_ang": -2.03, "neighbours_ang": "1 Al at 1.830, 1 Al at 1.878, 2 Al at 1.889"}, {"element": "Al", "height_ang": -1.76, "neighbours_ang": "1 N at 1.878, 1 N at 1.935, 2 N at 1.945"}, {"element": "Al", "height_ang": -1.09, "neighbours_ang": "2 N at 1.889, 1 N at 1.937"}, {"element": "N", "height_ang": -0.8, "neighbours_ang": "1 N at 1.607, 1 Al at 1.937, 2 Al at 1.945"}]}, "starts_on_the_coarser_mesh_r2SCAN": [{"start": "the ideal structure", "atoms": 88, "energy_mJ_per_m2": 6378, "sideways_move_from_the_ideal_ang": 0.6, "ended": "as the one given"}, {"start": "the potential's lowest", "atoms": 88, "energy_mJ_per_m2": 6378, "sideways_move_from_the_ideal_ang": 0.6}, {"start": "a shake of the best", "atoms": 88, "energy_mJ_per_m2": 6378, "sideways_move_from_the_ideal_ang": 0.6}], "perfect_crystal_r2SCAN": {"space_group": "P6_3mc (186)", "unstrained_cell_to_which_the_indices_refer": {"a_ang": 3.107, "b_ang": 3.107, "c_ang": 4.979, "alpha": 90.0, "beta": 90.0, "gamma": 120.0}, "bulk_modulus_at_fixed_shape_and_sites_GPa": 211, "unstrained_gap_eV": 4.91, "atoms": [{"element": "Al", "neighbours_ang": "3 N at 1.888, 1 N at 1.900", "bader_charge_e": 2.5}, {"element": "N", "neighbours_ang": "3 Al at 1.888, 1 Al at 1.900", "bader_charge_e": -2.5}]}, "structure_r2SCAN": {"space_group": "Pnnm (58)", "cell_ang": [[3.107, 0.0, 0.0], [0.0, 4.979, 0.0], [0.0, 0.0, 59.604]], "atoms_ang": ["Al 0.000 -0.290 0.688", "N 0.000 2.789 0.682", "Al 1.554 2.199 1.578", "N 1.554 0.299 1.587", "Al 1.554 -0.290 3.383", "N 1.554 2.789 3.369", "Al 0.000 2.200 4.264", "N 0.000 0.299 4.286", "Al 0.000 -0.290 6.087", "N 0.000 2.790 6.049", "Al 1.554 2.201 6.939", "N 1.554 0.300 6.999", "Al 1.554 -0.291 8.812", "N 1.554 2.793 8.710", "Al 0.000 2.206 9.592", "N 0.000 0.309 9.752", "Al 0.000 -0.299 11.588", "N 0.000 2.822 11.315", "Al 1.554 2.294 12.250", "N 1.554 0.379 12.543", "N 1.554 0.234 14.144", "Al 1.554 3.298 14.437", "N 0.000 2.770 15.373", "Al 0.000 0.912 15.099", "N 0.000 0.304 16.936", "Al 0.000 3.386 17.095", "N 1.554 2.798 17.978", "Al 1.554 0.904 17.875", "N 1.554 0.312 19.688", "Al 1.554 3.390 19.748", "N 0.000 2.802 20.638", "Al 0.000 0.902 20.600", "N 0.000 0.313 22.401", "Al 0.000 3.392 22.424", "N 1.554 2.803 23.318", "Al 1.554 0.903 23.304", "N 1.554 0.313 25.100", "Al 1.554 3.392 25.109", "N 0.000 2.803 26.005", "Al 0.000 0.903 25.999", "N 0.000 0.313 27.794", "Al 0.000 3.392 27.798", "N 1.554 2.803 28.695", "Al 1.554 0.903 28.691", "N 1.554 0.313 30.484", "Al 1.554 3.392 30.490", "N 0.000 2.803 31.389", "Al 0.000 0.902 31.380", "N 0.000 0.313 33.171", "Al 0.000 3.392 33.185", "N 1.554 2.803 34.088", "Al 1.554 0.902 34.065", "N 1.554 0.312 35.851", "Al 1.554 3.392 35.889", "N 0.000 2.802 36.801", "Al 0.000 0.900 36.741", "N 0.000 0.308 38.512", "Al 0.000 3.393 38.614", "N 1.554 2.793 39.553", "Al 1.554 0.896 39.394", "N 1.554 0.280 41.116", "Al 1.554 3.401 41.390", "N 0.000 2.723 42.345", "Al 0.000 0.808 42.052", "Al 0.000 -0.196 44.239", "N 0.000 2.868 43.946", "Al 1.554 2.190 44.901", "N 1.554 0.332 45.174", "Al 1.554 -0.284 46.897", "N 1.554 2.798 46.737", "Al 0.000 2.198 47.677", "N 0.000 0.304 47.779", "Al 0.000 -0.288 49.550", "N 0.000 2.790 49.490", "Al 1.554 2.200 50.402", "N 1.554 0.300 50.440", "Al 1.554 -0.290 52.225", "N 1.554 2.789 52.203", "Al 0.000 2.199 53.106", "N 0.000 0.299 53.120", "Al 0.000 -0.290 54.911", "N 0.000 2.789 54.902", "Al 1.554 2.199 55.801", "N 1.554 0.299 55.807", "Al 1.554 -0.290 57.600", "N 1.554 2.789 57.595", "Al 0.000 2.199 58.493", "N 0.000 0.299 58.497"]}, "run_times": ["r²SCAN relaxation of the perfect crystal, in the DFT code (4 atoms): 10 s on 8 vCPUs (AMD EPYC).", "a search of a boundary's structures on the learned potential PET-MAD (88 atoms): 109 s on 16 vCPUs (AMD EPYC).", "r²SCAN relaxation of a fault, with single points of it and of the perfect crystal, in the DFT code (88 atoms): 887 s on 16 vCPUs (AMD EPYC).", "HSE06 single points on r²SCAN's structures, in the DFT code (88 atoms): 623 s on 32 vCPUs (AMD EPYC).", "PBEsol search for the perfect crystal's volume, in the DFT code (4 atoms): 4 s on 8 vCPUs (AMD EPYC).", "PBEsol single points on r²SCAN's structures, in the DFT code, 2 runs (88 atoms): 39 to 69 s each on 16 vCPUs (AMD EPYC).", "LDA search for the perfect crystal's volume, in the DFT code (4 atoms): 4 s on 8 vCPUs (AMD EPYC).", "LDA single points on r²SCAN's structures, in the DFT code, 2 runs (88 atoms): 138 to 252 s each on 16 vCPUs (Intel Xeon).", "TASK single points on r²SCAN's structures, in the DFT code, 2 runs (88 atoms): 93 to 236 s each on 16 vCPUs (AMD EPYC, Intel Xeon 6975P-C)."]}